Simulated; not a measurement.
{"formula": "Fr3InP2", "space_group": "Ibam", "property": "electric field gradients and quadrupole couplings", "method": {"name": "r²SCAN+rVV10", "program": "dft", "known_error": "In our tests on 74 crystals, 83 quadrupole couplings of various elements lay typically 10% from the measured ones, and within 25% four times in five, though small ones can be far off."}, "notes": ["The gradients are for atoms at rest. Vzz is the tensor's principal value of largest size. A coupling is the size of eQVzz/h, for the isotope's tabulated quadrupole moment Q (Stone, IAEA, INDC(NDS)-0833, 2021). A site's number counts its element's sites in the structure's order.", "Spin–orbit coupling is left out, which can move the gradients at and beside In. In our tests it moved some heavy elements' by next to nothing, and Bi's in Bi₂Se₃ by over half.", "We haven't compared a gradient at Fr1 and Fr2 with measurement, so the known error doesn't cover it.", "The remaining notes are on the crystal's structure and ground state.", "Nearly all the compounds of Fr from which the hull is built are copies of like elements' compounds, so a missing competing phase is likelier than usual."], "caution": "The crystal's structure or ground state is in some doubt; see the notes after the results.", "values": {"sites": {"Fr1": {"Vzz_1e21_V_per_m2": -38.6, "asymmetry": 0.44}, "Fr2": {"Vzz_1e21_V_per_m2": -27.4, "asymmetry": 0.7}, "In": {"Vzz_1e21_V_per_m2": -2.76, "asymmetry": 0.37, "Vzz_axis": "along c", "isotope": "115In", "quadrupole_coupling_size_MHz": 51.5, "highest_NQR_line_MHz": 8.49}, "P": {"Vzz_1e21_V_per_m2": -6.51, "asymmetry": 0.31}}}, "structure": {"cell": {"a": 8.378, "b": 15.723, "c": 7.15}, "sites": [["Fr", "4a", 0, 0, 0.25], ["Fr", "8j", 0.216, 0.3205, 0], ["In", "4b", 0.5, 0, 0.25], ["P", "8j", 0.1681, 0.5876, 0]], "relaxed_in": "r²SCAN+rVV10", "starting_structure": "a guess, made by putting other elements into another crystal's structure, with its cell estimated from like compounds, by learned potentials and a fit to DFT's volumes"}, "ground_state": {"method": "r²SCAN+rVV10", "program": "dft", "energy_above_hull_meV_per_atom": 12, "magnetic_order": "none"}, "notes_on_the_results": {"notes": ["By Löwdin's projections, In's p orbital along the axis of Vzz holds 0.58 electrons, and the two across it 0.65 each on average. These counts move charge from anions to cations, so they compare only between sites with like neighbours, and to about 0.03 electron. In our tests an imbalance of under 0.2 electron followed the gradient poorly.", "The remaining notes are on the crystal's structure and ground state.", "The crystal lies 12 meV per atom above another structure of this formula, one built by analogy with a form of Cs₃InP₂, in space group P-1.", "At its size, the gap in r²SCAN+rVV10 is typically 20 to 40% too narrow, by our tests, and can be under half the real one."]}, "run_times": {"this_property": ["r²SCAN+rVV10 single point with electric field gradients (12 atoms, 96 k-points): 67 s on 4 vCPUs (Intel Xeon).", "r²SCAN+rVV10 single point (12 atoms, 96 k-points): 96 s on 4 vCPUs (Intel Xeon).", "Together these used 11 vCPU-minutes."]}}